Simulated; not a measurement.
{"material": "amorphous Zn₁₆Te₈₄ oxide", "family": "optical oxide films and glasses", "design": {"base": "Te", "second": "Zn", "second_percent": 16, "third": null, "third_percent": 0, "fourth": null, "fourth_percent": 0}, "nominal_atomic_percent": {"O": 64.79, "Te": 29.58, "Zn": 5.63}, "method": "One cell of this glass, which learned potentials quenched from the melt and DFT then relaxed. One cell's values scatter about the glass's. Springs kept the hot anions from pairing. So fast a quench leaves more disorder than a real glass has, and the composition may really crystallise or unmix. VASP then calculated the cells in r²SCAN+rVV10 at one k-point, without spin. A cell counts as relaxed if no force is over 0.15 eV/Å. A learned potential proposes how the ions follow a strain or a field, and directions in which it slides are pinned. That can leave one cell's modulus a fifth too high. The moduli are Voigt's averages, an upper bound. Neighbours are counted within 1.32 times the cation's usual distance to its three nearest anions, and their means are over the cations. The mean bond length averages each kind of bond's median. The formation energy is from the elements' crystals and molecules, whose runs had their own cutoff and k-meshes, with no correction. The electrons' responses are plain r²SCAN's. The spectrum is of independent electrons on a finer mesh, with the empty bands raised by HSE06's shift. Tauc's line is fitted where α is 30,000 to 200,000 per cm, and no gap is given where it ends well below the cells' lowest transitions. The index is at 633 nm, from ε∞ in a finite field, with that spectrum's dispersion.", "check_against_measurements": {"summary": "Against measurements on dense films and bulk glasses of oxides and oxynitrides, this method's mean error, and its root-mean-square error in a change, were: density 1% low and 5% (45 cases); Young's modulus 18% low and 21% (29 cases); index 1% high and 3% (34 cases); dielectric constant κ 3% low and 37% (76 cases); Tauc gap 13% low and 23% (31 cases, and 1 with no value). Over amorphous materials of all sorts, they were 1% high and 2% for 50 bond lengths, and 1% high and 13% for 53 coordination numbers. No formation energy or thermal conductivity was compared.", "properties": {"density": {"bar": "met", "least_change_taken_as_resolved": "12%"}, "Young's modulus": {"bar": "missed, with an error in a change of 21% (23% among films), against a bar of 11% and 64% for predicting no change", "least_change_taken_as_resolved": "26%"}, "refractive index": {"bar": "missed, with an error in a change of 4.1% among films, against a bar of 3.5% and 19% for predicting no change", "least_change_taken_as_resolved": "7%"}, "dielectric constant κ": {"bar": "missed, with an error in a change of 37% (45% among films), against a bar of 15% and 90% for predicting no change", "least_change_taken_as_resolved": "57%"}, "Tauc gap": {"bar": "missed, with an error in a change of 23%, against a bar of 9% and 39% for predicting no change", "least_change_taken_as_resolved": "26%"}, "mean bond length": {"bar": "missed, with an error in a change of 2.7% among films, against a bar of 2% and 22% for predicting no change", "least_change_taken_as_resolved": "4%"}, "mean coordination number": {"bar": "missed, with an error in a change of 13% (15% among films), against a bar of 10% and 69% for predicting no change", "least_change_taken_as_resolved": "17%"}}}, "atoms_in_the_cell": {"O": 65, "Te": 30, "Zn": 5}, "density_g_per_cm3": 5.666, "youngs_modulus_gpa": 50.684, "mean_coordination": 4.171, "mean_bond_length_angstrom": 1.982, "formation_energy_ev_per_atom": -1.155, "static_dielectric_constant": 25.424, "refractive_index": 2.189, "tauc_gap_ev": 3.8, "bulk_modulus_gpa": 36.377, "shear_modulus_gpa": 19.989, "electronic_dielectric_constant": 4.518, "hse06_gap_between_levels_at_gamma_ev": 3.805, "failures": [], "structure_from_the_learned_potential": {"cubic_cell_side_angstrom": 11.301, "positions_angstrom": {"O": [[7.499, 2.64, 4.857], [3.618, 3.27, 11.114], [8.146, 4.391, 7.194], [4.725, 1.872, 9.23], [2.55, 9.091, 6.745], [6.518, 10.453, 9.768], [3.998, 10.593, 8.806], [3.659, 5.733, 1.535], [7.502, 7.914, 10.697], [11.101, 0.413, 1.038], [6.36, 3.646, 10.953], [1.151, 0.599, 6.489], [9.695, 8.441, 4.65], [2.113, 1.664, 8.78], [6.065, 10.065, 6.882], [4.834, 3.325, 2.458], [8.083, 10.815, 4.237], [7.209, 8.283, 5.156], [9.358, 6.482, 9.027], [10.557, 5.949, 5.091], [6.114, 5.002, 5.395], [4.933, 5.855, 10.503], [10.895, 10.28, 3.571], [4.301, 10.289, 2.267], [7.039, 7.488, 7.8], [1.171, 8.022, 4.189], [1.158, 9.245, 1.706], [0.791, 4.753, 6.936], [9.979, 1.262, 4.37], [7.757, 2.322, 8.94], [11.206, 4.175, 0.209], [4.8, 9.417, 4.674], [4.116, 0.86, 6.542], [7.122, 1.964, 2.155], [10.573, 7.95, 7.012], [4.176, 3.484, 5.908], [2.579, 2.012, 4.536], [6.785, 9.956, 1.026], [4.291, 7.771, 8.487], [9.877, 2.248, 6.826], [2.063, 5.414, 10.81], [2.94, 1.347, 2.055], [0.461, 10.035, 8.203], [1.389, 2.358, 11.176], [8.945, 2.905, 0.121], [8.996, 9.324, 8.901], [0.704, 2.802, 2.723], [8.223, 6.278, 3.772], [3.061, 4.503, 8.457], [1.497, 6.833, 8.576], [1.81, 10.647, 10.655], [9.939, 10.764, 6.55], [3.575, 6.228, 5.865], [10.796, 7.009, 0.35], [10.371, 1.627, 9.388], [5.252, 6.766, 3.763], [2.493, 10.616, 4.162], [4.925, 8.07, 0.976], [6.826, 5.81, 1.574], [5.667, 4.819, 8.074], [9.288, 9.376, 1.907], [9.38, 3.512, 2.787], [11.148, 5.391, 2.573], [1.58, 4.992, 4.416], [5.195, 0.882, 0.795]], "Te": [[0.292, 10.066, 0.225], [1.974, 3.979, 0.825], [8.827, 7.028, 5.533], [3.075, 1.423, 10.403], [10.909, 8.358, 3.028], [4.949, 1.449, 2.597], [7.529, 3.546, 3.194], [7.358, 2.07, 10.948], [11.06, 3.971, 3.931], [8.769, 0.747, 5.744], [9.456, 3.13, 8.417], [3.337, 9.085, 3.498], [1.274, 4.973, 8.844], [9.283, 11.149, 2.783], [8.043, 9.774, 10.645], [4.99, 10.036, 0.466], [6.796, 7.251, 2.752], [10.503, 8.128, 8.875], [3.6, 6.884, 0.044], [1.086, 6.335, 5.725], [5.404, 0.306, 7.978], [6.45, 3.636, 6.751], [0.464, 10.065, 6.247], [2.815, 8.948, 8.581], [5.608, 8.383, 6.162], [4.281, 5.022, 4.585], [1.533, 0.974, 3.288], [10.014, 5.47, 0.96], [7.417, 6.504, 9.296], [2.7, 2.148, 6.484]], "Zn": [[10.724, 2.093, 11.3], [0.424, 0.722, 8.427], [4.104, 5.998, 7.748], [5.335, 4.658, 1.04], [4.78, 3.929, 9.603]]}}, "structure_relaxed_by_dft": {"cubic_cell_side_angstrom": 11.504, "positions_angstrom": {"O": [[7.687, 2.717, 5.005], [3.713, 3.319, 11.28], [8.215, 4.444, 7.326], [4.891, 1.785, 9.483], [2.379, 9.233, 7.03], [6.634, 10.684, 9.719], [3.997, 10.709, 8.951], [3.871, 5.822, 1.509], [7.488, 8.057, 10.656], [10.967, 0.488, 0.863], [6.514, 3.702, 11.076], [1.213, 0.498, 6.958], [9.971, 8.616, 4.662], [2.27, 1.85, 9.063], [5.961, 10.141, 6.922], [5.139, 3.399, 2.504], [8.324, 10.993, 4.345], [7.253, 8.467, 5.183], [9.455, 6.606, 9.117], [10.719, 6.048, 5.237], [6.114, 4.957, 5.501], [5.1, 5.953, 10.676], [11.169, 10.606, 3.684], [4.77, 10.461, 2.483], [7.08, 7.469, 7.83], [1.457, 8.552, 4.21], [1.087, 9.742, 1.569], [0.818, 4.915, 7.133], [10.12, 1.286, 4.493], [7.992, 2.315, 9.075], [11.484, 4.292, 0.299], [4.398, 9.285, 4.959], [4.08, 0.849, 6.7], [7.364, 2.001, 2.323], [10.773, 8.015, 7.107], [4.101, 3.382, 5.87], [2.122, 1.942, 4.755], [6.993, 10.134, 0.836], [4.306, 7.893, 8.564], [9.979, 2.268, 6.902], [2.151, 5.468, 11.009], [3.2, 1.56, 2.22], [0.243, 10.099, 8.409], [1.476, 2.39, 0.027], [9.137, 3.047, 11.487], [9.048, 9.373, 8.865], [0.735, 2.902, 2.729], [8.411, 6.455, 3.846], [3.118, 4.646, 8.641], [1.547, 6.979, 8.771], [1.435, 11.164, 10.608], [10.108, 10.986, 6.65], [3.586, 6.17, 6.003], [10.956, 7.146, 0.51], [10.696, 1.766, 9.492], [5.391, 6.776, 3.87], [2.654, 10.973, 4.053], [5.071, 8.232, 0.972], [6.994, 5.887, 1.67], [5.699, 4.8, 8.18], [9.636, 9.618, 2.034], [9.572, 3.531, 2.86], [11.306, 5.481, 2.684], [1.542, 5.05, 4.533], [5.415, 0.933, 0.881]], "Te": [[0.072, 10.388, 0.109], [2.029, 4.047, 0.838], [9.069, 7.235, 5.544], [3.253, 1.498, 10.627], [11.183, 8.747, 3.026], [5.23, 1.515, 2.669], [7.731, 3.591, 3.33], [7.569, 2.168, 11.038], [11.28, 3.984, 3.947], [8.927, 0.741, 5.878], [9.69, 3.136, 8.513], [3.196, 9.231, 3.516], [1.369, 5.134, 9.098], [9.514, 11.45, 2.938], [8.077, 9.889, 10.583], [5.129, 10.257, 0.663], [6.881, 7.317, 2.858], [10.609, 8.272, 8.946], [3.828, 6.996, 0.065], [1.05, 6.33, 5.877], [5.412, 0.16, 8.098], [6.57, 3.66, 6.875], [0.453, 10.278, 6.503], [2.839, 9.029, 8.807], [5.679, 8.408, 6.214], [4.291, 4.991, 4.711], [1.681, 0.973, 3.177], [10.241, 5.561, 1.051], [7.539, 6.566, 9.35], [2.673, 2.103, 6.618]], "Zn": [[10.964, 2.246, 11.444], [0.673, 0.633, 8.927], [4.204, 6.084, 7.872], [5.546, 4.717, 1.051], [4.876, 4.007, 9.78]]}}, "run_times": ["melt and quench on the learned potential PET-MAD-S 1.6 (with VASP's single points, to correct its pressure), 6 runs (99 to 102 atoms): 4,516 to 4,943 s each on 4 vCPUs (Intel Xeon).", "r²SCAN+rVV10 relaxation in VASP, 6 runs (99 to 102 atoms): 1,052 to 3,994 s each on 16 vCPUs (AMD EPYC, Intel Xeon).", "r²SCAN response to a field in VASP, 4 runs (99 to 102 atoms): 957 to 2,311 s each on 16 vCPUs (AMD EPYC).", "r²SCAN+rVV10 force constants in VASP, 4 runs (99 to 102 atoms): 1,146 to 1,931 s each on 16 vCPUs (AMD EPYC, Intel Xeon).", "r²SCAN+rVV10 elastic constants in VASP, 6 runs (99 to 102 atoms): 1,947 to 3,369 s each on 16 vCPUs (AMD EPYC, Intel Xeon).", "HSE06 levels in VASP, 4 runs (99 to 102 atoms): 275 to 379 s each on 16 vCPUs (AMD EPYC, Intel Xeon).", "r²SCAN optical spectrum in VASP, 4 runs (99 to 102 atoms): 675 to 1,034 s each on 16 vCPUs (AMD EPYC, Intel Xeon)."]}